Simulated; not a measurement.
{"formula": "Ni2PtAl", "space_group": "P4/mmm", "property": "Bader charges", "method": {"name": "r²SCAN, with Bader's analysis of the density", "program": "our DFT code", "known_error": "In our tests on over 100 crystals, our DFT code's and VASP's mean charges of an element differed by 0.01 e in the median, and by about 0.3 e at most, in perchlorates, where our DFT code's match a calculation with all the electrons."}, "notes": ["A Bader charge is not an oxidation state: in a salt it's usually smaller, and in an alloy it also counts how the atoms share the space.", "Our own script averages the atoms' charges, and gives any maximum of the density on a bond between two like atoms of a non-metal or metalloid to those atoms.", "Electrons between the atoms, as in an electride, count as an atom's unless the density has a maximum there.", "The values leave out spin–orbit coupling.", "The remaining notes are on the crystal's structure and ground state.", "r²SCAN can give a metal moments that are too large, or that the real one lacks, and can choose the wrong order."], "structure": {"cell": {"a": 3.629, "c": 3.74}, "sites": [["Ni", "2e", 0, 0.5, 0.5], ["Pt", "1a", 0, 0, 0], ["Al", "1c", 0.5, 0.5, 0]], "relaxed_in": "r²SCAN", "starting_structure": "a calculated one from the Alexandria database"}, "values": {"mean_charges_e": {"Ni": -0.19, "Pt": -1.71, "Al": 2.09}, "mean_basin_volumes_Å3": {"Ni": 11.8, "Pt": 20.5, "Al": 5.1}}, "ground_state": {"method": "r²SCAN", "program": "our DFT code", "energy_above_hull_meV_per_atom": 0, "magnetic_order": "ferromagnetic"}, "run_times": {"this_property": ["Our DFT code, r²SCAN single point with Bader charges (4 atoms, 4,056 k-points, spin-polarised): 82 s on 4 vCPUs (AMD EPYC)."]}}